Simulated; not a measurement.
{"title": "OH• taking H from (*C)₃SiH, on 4H-SiC(0001), with one H on each top Si atom", "sort": "abstraction by a radical", "process": "chemical etching, by neutral molecules or atoms in a vacuum, with no ions, light or solvent", "equation": "(*C)₃SiH + OH(g) → (*C)₃Si• + H₂O(g)", "notation": "A star marks an atom that is bound to the rest of the solid, a dot a dangling bond, and (g) one molecule or atom in the gas.", "surface": "4H-SiC(0001), with one H on each top Si atom.", "molecules": ["OH, hydroxyl radical"], "series": [{"series": "A radical takes an atom from the surface (the surface: 4H-SiC(0001), with one H on each top Si atom; the site: 1; the bond: to H; the atom's end groups: H; the atom's bonds to the solid: 3)", "what_changes": "the etchant", "here": "OH"}, {"series": "A radical takes an atom from the surface (the etchant: OH; the atom's end groups: H; the atom's bonds to the solid: 3; the kind of bond: an end group's)", "what_changes": "the surface and its site", "here": "4H-SiC(0001), with one H on each top Si atom; site 1; (*C)₃SiH; bond to H"}], "method": {"slab": "The slab was cut from the bulk crystal, with 4 bilayers and an H-capped back. The lowest bilayer and its H are held. For this record DFT relaxed all but the 36 held atoms of the slab's 120 (Si₄₈C₄₈H₂₄), in a periodic cell of 10.65 by 10.65 Å at 120° (0.98 nm²) that is 27.5 Å high. The cell's sides and the held atoms' places were set beforehand, with our DFT code, another plane-wave PAW code.", "dft": "Plane-wave PAW DFT in VASP 6.6.1, with a cutoff of 500 eV, the Γ point alone, Gaussian smearing of 0.01 eV and a dipole correction. Each gas is one molecule in a box, at the same cutoff. The PAW datasets are VASP's C_GW_new, H_GW, O_GW_new and Si, whose projectors are applied in real space on slabs. Structures were converged on r²SCAN+rVV10's own forces, to 0.03 eV/Å unless a doubt says otherwise, by our optimiser, in which a learned potential only chooses the next point. Each energy is then a single point from a fresh start, with its total moment held at a whole number. Where a closed shell on a slab had orbitals that polarise easily, or a narrow gap, a start with opposed moments was tried too, and a triplet if that won, if the gap was narrow or, in r²SCAN+rVV10, if one atom had filled and empty levels close together. A molecule with a small gap was tried at other total moments. Other methods began from r²SCAN+rVV10's moments, and on a slab kept an open shell's total. The lowest state is given, and that search can miss a lower one. The values in HSE06-D3(BJ), rev-vdW-DF2 and RPBE are such single points on r²SCAN+rVV10's structures, and not those methods' own minima or saddles. RPBE has no dispersion term, so can put a state that dispersion binds, as it does a large adsorbed molecule, far too high. Short launches in RPBE start each run, seed its spins, and print the charges of r²SCAN+rVV10's orbitals, which they then hold still. Their energies and forces, of which VASP can warn, aren't used. HSE06's exact exchange is on VASP's coarser grid (PRECFOCK = Fast), which by an estimate puts about 1% of such cases off by 0.02 to 0.05 eV, or over 10% of a small value.", "search": "Paths were searched with the potential PET-MAD (PET-MAD-S 1.6, learned from r²SCAN without spin), with D3(BJ) added. From 1 choice of reacting atoms it relaxed 102 poses with the bonds half made, tried to climb from 9 of them to saddles, and drove the bonds from 10 other starts, and found 12 paths, repeats included. One of the lowest paths was then tried in DFT. A lower path, or another reaction altogether, may exist. Any barrier between the gas and the path's start wasn't searched for in DFT. Beside those counts, a second search from 28 new starts, with another learned potential, offered DFT one further path. The lowest product was also sought by a second search, from new starts.", "clusters": "A value “on a cluster” is the slab's in HSE06-D3(BJ), plus the named method's less HSE06-D3(BJ)'s on C6H19OSi3, which is cut from each structure around the reacting atoms, with H on its 15 cut bonds. A gas is its own cluster. Those runs are PySCF's, all-electron and scalar-relativistic (X2C), with density fitting and no counterpoise correction. The functionals are in x2c-TZVPPall with added diffuse functions, and the VV10 and rVV10 terms are evaluated on densities that were converged without them. Whatever the cluster leaves out, such as most of a molecule's binding by dispersion, stays the hybrid's. As a test of the cut, the change from r²SCAN+rVV10 to HSE06-D3(BJ) in the reaction energy differs by 0.04 eV between cluster and slab, or 3% of that value. In six steps of deposition, ωB97M-V's values on a cluster lay a mean 0.07 eV (6%) from its values on the whole slab in our DFT code, mostly binding more, and 0.19 eV (25%) for one adsorption.", "zero_point_terms": "They are harmonic, from the vibrations of 7 atoms at and around the reacting bonds, with all the others held. DFT's are from central differences of 0.03 Å, which soften the turning of an X–H, so that a free H₂'s or HF's reads up to about 200i cm⁻¹. "}, "known_errors": ["For five abstractions of H from silanes and germane by H or Br atoms in the gas, whose measured activation energies are 0.03 to 0.22 eV, r²SCAN+rVV10 and HSE06-D3(BJ) gave no barrier, and CCSD(T) on r²SCAN+rVV10's paths was 67% too low, so all missed our mark. These checks, and any counts of repeated searches, are from calculations in our DFT code, another code. The quickest 26 of 28 steps that were searched afresh in both codes had the same sort of outcome, though in one a search found only a part of the path. Their r²SCAN+rVV10 barriers and other energies differed by a mean 0.018 eV (under 2%), and by at most 0.05 eV but for two reaction energies (0.13 and 0.28 eV), whose searches probably found different products. The other 2 weren't compared.", "In a random 44 steps with a whole barrier, a harder search from another seed moved that by a mean 0.04 eV (3%), and lowered no highest saddle by over 0.05 eV, but in two it found only a barrier 0.3 or 0.5 eV (5 or 48%) higher. Of eight with a partial or stray path, it lowered one by 1.05 eV (75% of those barriers' mean). Of 11 with no barrier, it gave a saddle in one. ", "Energies are electronic ones, extrapolated to no smearing, with no zero-point, thermal or entropy terms and no spin–orbit coupling. They hold for this slab and coverage, and the slab's size wasn't varied for this case."], "doubts": ["Semilocal DFT spreads an unpaired electron too widely, which usually lowers a radical's barriers, and can remove them.", "Some of these results are doubtful; see the notes after them."], "reacting_bonds": {"mechanism_searched": "The radical takes H from Si, and leaves with it.", "site_and_mechanism": "directly", "bonds_to_form": ["O121–H109"], "bonds_to_break": ["Si85–H109"]}, "outcome": "No barrier was found along this path. DFT followed it downhill to the reacted state. It starts 0.09 eV below the reactants apart, with the gas's nearest atom 2.6 Å from one of the surface's. The step's largest rise is from the path's end to the products apart.", "values": [{"quantity": "barrier from the path's start to its end", "definition": "No saddle was found, in r²SCAN+rVV10. The other methods didn't test that.", "eV": {"r²SCAN+rVV10": 0.0}}, {"quantity": "largest rise", "definition": "Each method's own largest rise from one state to a later one, between the reactants and the products, among the states that it calculated. In r²SCAN+rVV10 it's from the path's end to the products apart.", "eV": {"r²SCAN+rVV10": 0.16, "HSE06-D3(BJ)": 0.17, "rev-vdW-DF2": 0.16, "RPBE": 0.0, "ωB97M-V on a cluster": 0.12}, "agreement": "The slab's 3 methods with dispersion span 0.01 eV, or 6% of r²SCAN+rVV10's value.", "zero_point_term_to_add_eV": {"r²SCAN+rVV10": -0.02}}, {"quantity": "reaction energy", "definition": "The energy of the products apart less that of the reactants apart. It's negative where the step releases energy. The surface after was relaxed from this path's end, and may not be in its lowest form.", "eV": {"r²SCAN+rVV10": -1.31, "HSE06-D3(BJ)": -1.29, "rev-vdW-DF2": -1.49, "RPBE": -1.47, "ωB97M-V on a cluster": -1.14}, "agreement": "The slab's 3 methods with dispersion agree on the sign, and span 0.20 eV, or 15% of r²SCAN+rVV10's value. RPBE, without dispersion, has the same sign as r²SCAN+rVV10.", "zero_point_term_to_add_eV": {"r²SCAN+rVV10": 0.11}}, {"quantity": "reaction energy before anything leaves", "definition": "The energy of the path's end less that of the reactants apart.", "eV": {"r²SCAN+rVV10": -1.47, "HSE06-D3(BJ)": -1.46, "rev-vdW-DF2": -1.64, "RPBE": -1.46, "ωB97M-V on a cluster": -1.26}, "agreement": "The slab's 3 methods with dispersion agree on the sign, and span 0.18 eV, or 12% of r²SCAN+rVV10's value. RPBE, without dispersion, has the same sign as r²SCAN+rVV10.", "zero_point_term_to_add_eV": {"r²SCAN+rVV10": 0.12}}, {"quantity": "desorption energy of what leaves", "definition": "The energy of the products apart less that of the path's end. It includes the surface's relaxation afterwards, and no barrier to it was searched for.", "eV": {"r²SCAN+rVV10": 0.16, "HSE06-D3(BJ)": 0.17, "rev-vdW-DF2": 0.16, "RPBE": -0.01, "ωB97M-V on a cluster": 0.12}, "agreement": "The slab's 3 methods with dispersion agree on the sign, and span 0.01 eV, or 6% of r²SCAN+rVV10's value.", "zero_point_term_to_add_eV": {"r²SCAN+rVV10": -0.02}}], "notes": ["A separate search over sites and conformers found no product of this equation alone that lies more than 0.05 eV below this path's."], "states": {"about": "All of these are r²SCAN+rVV10's, unless a key names another method. An atom's number is its place in the cell, and a bonded neighbour is any atom within about 1.3 times the sum of the covalent radii, which at a saddle can be a mere contact. Energies count from the surface before the step, with any arriving gas far away. Stiff vibrations are the harmonic ones above 1300 cm⁻¹, of the atoms around the reacting bonds alone. An atom's moment is that within its Voronoi cell. A slab's gap and edges are those of the whole thin slab at its k-points, surface states and underside included, so they aren't the material's own. Where a molecule has no bound empty level, its LUMO is a state of its box. The dipole is the whole cell's, and is positive where its positive end is on top. Bader's charges are from VASP's smooth valence density, in basins that critic2 found, and in tests lay up to 0.23 e from those of our DFT code (about 6% of Si's, and 10% of H's). ", "in_order": [{"state": "the surface before the step", "is": "a minimum", "lengths_Å": {"Si85–H109": 1.49}, "stiff_vibrations_per_cm": [2177], "bonded_neighbours_Å": {"Si85": "H109 1.49, C82 1.88, C83 1.88, C73 1.88", "H109": "Si85 1.49"}, "bader_charges_e": {"Si85": 2.73, "H109": -0.65}, "gap_eV": {"r²SCAN+rVV10": 2.84, "HSE06-D3(BJ)": 3.44}, "band_edges_from_the_vacuum_eV": {"r²SCAN+rVV10": {"highest_filled": -6.13, "lowest_empty": -3.29}, "HSE06-D3(BJ)": {"highest_filled": -6.51, "lowest_empty": -3.07}}, "dipole_e_Å": -1.04}, {"state": "the arriving gas", "is": "a molecule of HO", "stiff_vibrations_per_cm": [3692], "bonded_neighbours_Å": {"O121": "H122 0.97"}, "bader_charges_e": {"O121": -0.61}, "moments_muB": {"molecule": 1.0, "O121": 0.95}, "homo_lumo_gap_eV": {"r²SCAN+rVV10": 2.33, "HSE06-D3(BJ)": 4.09}}, {"state": "the path's start", "is": "no minimum, but the point from which DFT's free relaxation began, as the potential's search placed it", "energy_eV": -0.09, "lengths_Å": {"O121–H109": 2.55, "Si85–H109": 1.49}}, {"state": "the path's end", "is": "a minimum", "energy_eV": -1.47, "lengths_Å": {"O121–H109": 0.97, "Si85–H109": 2.66}, "stiff_vibrations_per_cm": [1618, 3611, 3821], "bonded_neighbours_Å": {"Si85": "C82 1.88, C83 1.88, C73 1.88", "H109": "O121 0.97", "O121": "H122 0.96, H109 0.97"}, "bader_charges_e": {"Si85": 2.08, "H109": 0.58, "O121": -1.25}, "moments_muB": {"cell": 1.0, "Si85": 0.51, "H109": 0.14}, "gap_eV": {"r²SCAN+rVV10": 1.75, "HSE06-D3(BJ)": 2.21}, "dipole_e_Å": -1.13}, {"state": "the surface after the step", "is": "a minimum", "bonded_neighbours_Å": {"Si85": "C83 1.88, C73 1.88, C82 1.88"}, "bader_charges_e": {"Si85": 2.06}, "moments_muB": {"cell": 1.0, "Si85": 0.64}, "gap_eV": {"r²SCAN+rVV10": 1.74, "HSE06-D3(BJ)": 2.21}, "band_edges_from_the_vacuum_eV": {"r²SCAN+rVV10": {"highest_filled": -5.37, "lowest_empty": -3.63}, "HSE06-D3(BJ)": {"highest_filled": -5.64, "lowest_empty": -3.43}}, "dipole_e_Å": -1.05}, {"state": "the leaving gas", "is": "a molecule of H₂O", "lengths_Å": {"O121–H109": 0.96}, "stiff_vibrations_per_cm": [1634, 3784, 3887], "bonded_neighbours_Å": {"H109": "O121 0.96", "O121": "H109 0.96, H122 0.96"}, "bader_charges_e": {"H109": 0.62, "O121": -1.24}, "homo_lumo_gap_eV": {"r²SCAN+rVV10": 7.19, "HSE06-D3(BJ)": 7.96}}]}, "structures": {"about": "Positions in Å of the reacting groups and the atoms that hold them, with the vacuum along +z. The minima and saddles are r²SCAN+rVV10's. The slab is periodic in its plane, so two bonded atoms may be printed a cell apart.", "the path's start": "C73 -0.89 4.61 14.65; C82 -3.55 3.07 14.65; C83 -3.55 6.15 14.66; Si85 -2.66 4.61 15.27; H109 -2.65 4.61 16.76; O121 -2.66 4.66 19.32; H122 -2.05 3.97 19.64", "the path's end": "C73 -0.88 4.61 14.65; C82 -3.56 3.07 14.65; C83 -3.55 6.16 14.65; Si85 -2.66 4.61 15.23; H109 -2.63 5.03 17.86; O121 -2.41 5.54 18.66; H122 -1.85 4.95 19.17"}, "notes_on_the_results": {"doubts": ["It ends on a hexagonally stacked bilayer, which is one of this polytype's two sorts of terrace.", "Off the path, the search met a minimum at -0.47 eV in r²SCAN+rVV10, in which bonds have already changed (Si88–O121 and Si96–O121 formed). So there may be an easier way, and no value counts from it."]}, "run_times": ["search for the step's paths with the learned potential PET-MAD and D3(BJ) (122 atoms): 1,242 s on 16 vCPUs (AMD EPYC).", "starts for a second search with the learned potential PET-MAD and D3(BJ) (122 atoms): 218 s on 8 vCPUs (AMD EPYC).", "searches for saddles and their ends with a learned potential, and not DFT (122 atoms): 41 s on one shared H100.", "single points on a second search's paths with the learned potential PET-MAD and D3(BJ) (122 atoms): 95 s on 4 vCPUs (AMD EPYC).", "search for the lowest product with the learned potential PET-MAD and D3(BJ) (122 atoms): 128 s on 16 vCPUs (Intel Xeon).", "first guesses at the step's saddles with the learned potential PET-MAD and D3(BJ) (122 atoms): 235 s on 16 vCPUs (AMD EPYC).", "relaxations with a learned potential, and not DFT (119 atoms): 7 s on one shared H100.", "checks of the proposed structures with the learned potential PET-MAD and D3(BJ) (122 atoms): 36 s on 8 vCPUs (Intel Xeon).", "single points of a molecule or a capped cluster in HSE06-D3(BJ), ωB97M-V, r²SCAN+rVV10, in a triple-zeta basis, in PySCF, 5 runs (2 to 29 atoms): 8 to 620 s each on 8 vCPUs (AMD EPYC, Intel Xeon)."]}